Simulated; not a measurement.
{"material": "amorphous Co₆₈Y₁₉Al₇B₆", "nominal_atomic_percent": {"Al": 7.0, "B": 6.0, "Co": 68.0, "Y": 19.0}, "how_its_cells_were_made": "The learned potential PET-OMat-S 1.0 cooled 4 melts of about 100 atoms (starting temperature 3100 to 3500 K) at 85 to 96 K/ps, with its pressure corrected to DFT's, to 45% of their starting temperature, and then to 300 K in a few ps. VASP, in r²SCAN at one k-point, with collinear spin from a ferromagnetic start, then relaxed each glass's atoms and volume at 0 K. So fast a quench leaves more disorder than a real glass has, and the composition may really crystallise or unmix.", "cell": "Number 4 of 4. One cell's values scatter about the glass's.", "atoms_in_the_cell": {"Al": 7, "B": 6, "Co": 68, "Y": 19}, "structure": {"method": "A learned potential's quench, relaxed in r²SCAN by VASP.", "cubic_cell_side_angstrom": 11.27, "positions_angstrom": {"Al": [[1.66, 0.91, 3.18], [4.98, 0.75, 0.77], [0.62, 7.91, 3.57], [6.5, 1.34, 3.13], [5.05, 0.35, 5.32], [4.99, 5.64, 5.3], [1.48, 7.52, 6.3]], "B": [[7.2, 8.1, 4.13], [9.24, 10.61, 2.6], [3.15, 0.62, 9.07], [2.99, 3.37, 6.77], [11.26, 9.76, 8.92], [4.85, 2.38, 4.42]], "Co": [[4.62, 1.51, 7.56], [2.11, 10.2, 9.32], [0.86, 0.83, 5.95], [3.98, 1.09, 3.12], [7.34, 9.87, 2.83], [0.26, 5.73, 2.61], [6.31, 5.18, 7.91], [11.26, 9.95, 2.46], [6.02, 3.99, 3.87], [11.12, 9.51, 5.26], [5.2, 9.83, 6.88], [2.83, 2.0, 1.19], [10.13, 6.24, 0.0], [4.02, 7.77, 5.72], [10.71, 7.94, 7.81], [4.23, 3.73, 8.49], [9.82, 4.47, 5.91], [2.9, 11.23, 7.17], [6.37, 1.26, 9.76], [0.1, 4.7, 9.94], [8.2, 3.29, 4.32], [9.88, 8.52, 10.0], [0.2, 8.1, 0.92], [0.54, 5.51, 4.92], [7.34, 4.67, 5.97], [9.3, 9.81, 0.73], [2.95, 1.75, 5.47], [4.04, 8.8, 9.79], [5.14, 10.48, 2.77], [6.59, 2.49, 0.48], [9.42, 5.16, 3.5], [2.28, 7.11, 1.79], [2.17, 2.12, 8.17], [11.21, 2.09, 9.78], [4.09, 2.03, 10.13], [8.78, 1.07, 3.57], [1.04, 9.71, 7.18], [1.03, 3.36, 6.24], [0.2, 5.71, 7.29], [10.96, 3.52, 8.06], [2.64, 5.3, 6.17], [5.05, 3.0, 2.09], [6.7, 2.09, 5.57], [4.81, 3.5, 6.1], [6.07, 4.03, 9.91], [5.6, 9.23, 4.61], [1.17, 5.58, 0.52], [3.22, 8.97, 7.57], [4.79, 10.78, 9.12], [8.15, 7.35, 10.84], [1.01, 3.36, 1.18], [2.61, 6.69, 4.19], [3.97, 7.35, 0.16], [7.82, 0.53, 1.15], [8.41, 2.89, 2.01], [0.28, 10.09, 10.88], [0.39, 0.44, 8.33], [1.95, 3.29, 10.3], [6.7, 0.35, 7.61], [10.13, 4.34, 1.33], [9.92, 10.12, 7.35], [1.84, 0.96, 10.6], [7.36, 6.02, 4.01], [10.75, 0.12, 4.14], [6.07, 6.52, 10.34], [6.52, 7.38, 5.93], [1.99, 4.56, 8.36], [6.64, 2.84, 7.82]], "Y": [[3.86, 4.68, 0.21], [8.97, 11.21, 9.68], [9.08, 7.77, 2.3], [10.69, 1.07, 1.13], [8.0, 10.39, 5.3], [8.91, 5.74, 8.52], [2.88, 3.98, 3.59], [9.46, 7.25, 5.56], [9.32, 1.8, 6.76], [6.34, 9.4, 0.23], [7.22, 8.61, 8.28], [2.69, 9.85, 4.64], [5.0, 7.35, 2.78], [8.77, 3.16, 10.35], [1.38, 7.44, 9.67], [4.22, 6.54, 8.21], [2.7, 9.92, 1.02], [10.97, 2.94, 3.9], [7.18, 5.18, 1.32]]}}, "density": {"method": "The volume that VASP's r²SCAN gave after the learned potential's quench.", "known_error": "Against 31 measured amorphous metals it was 3% high on average, and its root-mean-square error in a change was 9%.", "g_per_cm3": 6.9}}